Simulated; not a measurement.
{"formula": "HgGaCl3", "space_group": "P2_1", "property": "relaxed structure and formation energy", "method": {"name": "r²SCAN+rVV10", "program": "dft", "known_error": "On crystals of molecules or chains in our tests, it missed measured formation enthalpies by 0.07 eV per atom and volumes by 3% on average. Its competing phases and elements may have used any of our builds. Put on one zero, their energies agreed within 0.13 meV per atom in nine of ten, but about one magnetic run in fifty ended in another state."}, "notes": ["The values with spin–orbit coupling rest on a further run, with no atom moved. All the others leave it out.", "The hull is built from a list of measured and predicted phases of these elements, in the same method. Most of those were relaxed by a learned potential and then loosely by DFT, which in a few left the potential's cell as it was.", "A label such as Cl1 counts that element's sites, in the structure's order.", "Our list of phases has no other structure of this formula, so none was compared.", "The gap of a halide in r²SCAN+rVV10 is typically 25 to 35% too narrow, by our tests."], "caution": "Some of these results are doubtful; see the notes after them.", "values": {"formation_energy_eV_per_atom": -1.089, "energy_above_hull_meV_per_atom": 7, "cohesive_energy_eV_per_atom": 2.63, "band_gap_eV": 3.11, "gap_is_direct": true, "least_direct_gap_eV": 3.11, "density_g_per_cm3": 4.95, "volume_Å3_per_atom": 25.29, "magnetic_order": "none", "formation_energy_with_spin_orbit_eV_per_atom": -1.082, "band_gap_with_spin_orbit_eV": 3.09, "least_direct_gap_with_spin_orbit_eV": 3.1, "dimensions_of_bonding": 1, "is_polar": true, "nearest_neighbours_Å": {"Ga–Cl": 2.18, "Hg–Ga": 2.47}, "neighbours": {"Hg": "1 Ga at 2.47 Å and 2 Cl at 2.59 and 3.15 Å [1 more Cl at 3.29 Å]", "Ga": "3 Cl (1 at 2.18, 1 at 2.19 and 1 at 2.29 Å) and 1 Hg at 2.47 Å [GaCl₃, with angles of 101 and 109°]", "Cl1": "1 Ga at 2.19 Å", "Cl2": "1 Ga at 2.18 Å and 1 Hg at 3.15 Å (Ga–Cl–Hg 99°)", "Cl3": "1 Ga at 2.29 Å and 1 Hg at 2.59 Å (Ga–Cl–Hg 106°)"}, "lowest_mixture_of_other_formulas": [{"formula": "Hg3Ga2Cl8", "space_group": "P2_1/c", "share_of_atoms": 0.65, "formation_energy_eV_per_atom": -1.105, "structure_is_from": "the Materials Project"}, {"formula": "GaCl2", "space_group": "C2/m", "share_of_atoms": 0.3, "formation_energy_eV_per_atom": -1.258, "structure_is_by_analogy": true}, {"formula": "Hg", "share_of_atoms": 0.05}], "energy_above_that_mixture_meV_per_atom": 7}, "structure": {"cell": {"a": 6.122, "b": 5.887, "c": 7.046, "beta": 95.16}, "sites": [["Hg", "2a", 0.2472, 0, 0.2765], ["Ga", "2a", 0.1359, 0.3709, 0.7842], ["Cl", "2a", 0.1565, 0.0057, 0.7303], ["Cl", "2a", 0.3299, 0.4502, 0.051], ["Cl", "2a", 0.3537, 0.5142, 0.5655]], "relaxed_in": "r²SCAN+rVV10", "before_relaxation": {"source": "a calculated one from the Alexandria database", "space_group": "P2_1", "cell": {"a": 6.134, "b": 7.086, "c": 7.831, "beta": 93.92}, "sites": [["Hg", "2a", 0.2424, 0, 0.2693], ["Ga", "2a", 0.1429, 0.3826, 0.7878], ["Cl", "2a", 0.1963, 0.102, 0.6822], ["Cl", "2a", 0.274, 0.403, 0.0544], ["Cl", "2a", 0.3539, 0.5855, 0.6388]]}}, "notes_on_the_results": {"notes": ["DFT reaches this structure both by itself and after a learned potential has taken the relaxation's first steps. No distortion of lower symmetry was looked for, except any that an order of spins or orbitals brings, so the crystal may be unstable against one.", "The crystal's relaxation moved far from the starting structure.", "The strongest bonds, judged by their lengths, form chains, and the shortest contact between those is Hg–Cl at 3.15 Å.", "The formation energy is relative to solid Hg, α-Ga and Cl₂ molecules.", "The GaCl₂ in the mixture lies 30 meV per atom below a measured form, which is in space group Pnna (COD 2107309).", "No moments survive from a start with parallel spins.", "The band gap is direct, at the zone-boundary point k = (0.5, 0, 0). The valence bands are as high at a point near k = (0.5, 0, −0.25), to within 0.01 eV. Here k is in the reciprocal axes of the conventional cell."]}, "run_times": {"relaxation_and_ground_state": ["The learned potential PET-MAD, first guess at the structure, which DFT may not use (10 atoms): 18 s on 4 vCPUs (AMD EPYC).", "r²SCAN+rVV10 single point, 3 runs (10 atoms): from 9 s (24 k-points) to 13 s (36 k-points, spin-polarised) on 4 vCPUs, summing to 33 s.", "r²SCAN+rVV10 relaxation, 3 runs (10 atoms): from 6 s (36 k-points, 2 steps) to 23 s (160 k-points, 2 steps) on 16 vCPUs (Intel Xeon), summing to 50 s.", "r²SCAN+rVV10 relaxation, 2 runs (10 atoms, 24 k-points): 8 s (4 steps) and 22 s (11 steps) on 4 vCPUs (AMD EPYC).", "r²SCAN+rVV10 single point with band energies (10 atoms, 36 k-points, bands at 104 k-points): 11 s on 16 vCPUs (Intel Xeon).", "r²SCAN+rVV10 single point with band energies, 3 runs (10 atoms, 36 k-points): from 10 s (bands at 15 k-points) to 17 s (bands at 31 k-points) on 4 vCPUs, summing to 41 s.", "r²SCAN+rVV10+SOC single point with band energies (10 atoms, 24 k-points, bands at 12 k-points): 14 s on 16 vCPUs (Intel Xeon).", "Together these used 28 vCPU-minutes."]}}